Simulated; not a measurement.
{"series": "Core levels after adsorption of BuNH2 on metals with adsorbed O", "what_changes": "the metal, with its usual cover of O", "about": "These values are gathered from the members' own records, and the series may have further members that aren't given here. A pair of members is compared in the methods that have both. The methods disagree on it if two put it in opposite orders, each by more than any stated margin, and it's otherwise too close to tell if one is within that margin. Signs are counted likewise. A percentage is null where the mean size is within the margin. Agreement between methods doesn't show that they're right.", "quantities": [{"quantity": "N 1s binding energy from the Fermi level, in eV", "methods_and_checks": ["Plane-wave PAW DFT in VASP 6.6.1, as the difference of total energies with and without a core hole, corrected on a surface for the hole's periodic images. Each functional takes the same structure, which r²SCAN+rVV10 in our DFT code relaxed, mostly from a learned potential's proposal. Each element's binding energies are tied to one measured line, so the functionals' agreement on their size shows little, and it's their changes between members that test them. The runs have a frozen core, and on our test molecules r²SCAN's 2p shifts of Al, Si, P and S were on average 6 to 7% larger than all-electron PySCF's, by up to 0.6 eV, and some metals' were off by as large a share or more. A small shift whose initial- and final-state parts nearly cancel can be off by a larger one. A member with unlike atoms of an element gives the sort that its note names. Unless the quantity names an element, that atom can be of another element from one member to the next, as the one that binds comes first. Outside metals each face has its own zero, its vacuum level, so a change of binding energy between faces includes that of their potentials, and spectra wouldn't show it as it stands. Members can differ in their site and coverage, and their own records have the known errors."], "members": [{"member": "Mo(110), with half a layer of O in threefold hollows (2×1)", "note": "1s of N in BuNH2, bonded to 2 H and C, and to Mo of the surface; its sort is unchecked against measurements", "r²SCAN": 399.88, "RPBE": 399.89, "PBEsol": 399.87}, {"member": "Ru(0001), with a quarter layer of O in hcp hollows (2×2)", "note": "1s of N in BuNH2, bonded to 2 H and C, and to Ru of the surface; its sort is unchecked against measurements", "r²SCAN": 399.59, "RPBE": 399.64, "PBEsol": 399.62}], "agreement": {"margin": 0.1, "all methods": {"on_each_member's_sign": {"agree": 2, "disagree": 0}, "on_each_pair's_order": {"agree": 1, "disagree": 0}}, "RPBE against r²SCAN": {"on_each_member's_sign": {"agree": 2, "disagree": 0}, "on_each_pair's_order": {"agree": 1, "disagree": 0}, "mean_difference": 0.03, "mean_absolute_difference_as_percent_of_the_mean_size": 0.0, "mean_absolute_difference_in_changes_between_members_as_percent_of_their_mean_size": 13.8}, "PBEsol against r²SCAN": {"on_each_member's_sign": {"agree": 2, "disagree": 0}, "on_each_pair's_order": {"agree": 1, "disagree": 0}, "mean_difference": 0.01, "mean_absolute_difference_as_percent_of_the_mean_size": 0.0, "mean_absolute_difference_in_changes_between_members_as_percent_of_their_mean_size": 13.8}}}, {"quantity": "shift from free BuNH2's N bonded to 2 H and C, in eV", "methods_and_checks": ["Plane-wave PAW DFT in VASP 6.6.1, as the difference of total energies with and without a core hole, corrected on a surface for the hole's periodic images. Each functional takes the same structure, which r²SCAN+rVV10 in our DFT code relaxed, mostly from a learned potential's proposal. Each element's binding energies are tied to one measured line, so the functionals' agreement on their size shows little, and it's their changes between members that test them. The runs have a frozen core, and on our test molecules r²SCAN's 2p shifts of Al, Si, P and S were on average 6 to 7% larger than all-electron PySCF's, by up to 0.6 eV, and some metals' were off by as large a share or more. A small shift whose initial- and final-state parts nearly cancel can be off by a larger one. A member with unlike atoms of an element gives the sort that its note names. Unless the quantity names an element, that atom can be of another element from one member to the next, as the one that binds comes first. Outside metals each face has its own zero, its vacuum level, so a change of binding energy between faces includes that of their potentials, and spectra wouldn't show it as it stands. Members can differ in their site and coverage, and their own records have the known errors."], "members": [{"member": "Mo(110), with half a layer of O in threefold hollows (2×1)", "note": "1s of N in BuNH2, bonded to 2 H and C, and to Mo of the surface; counted from free BuNH2's N bonded to 2 H and C; its sort is unchecked against measurements", "r²SCAN": 0.22, "RPBE": 0.08, "PBEsol": 0.23}, {"member": "Ru(0001), with a quarter layer of O in hcp hollows (2×2)", "note": "1s of N in BuNH2, bonded to 2 H and C, and to Ru of the surface; counted from free BuNH2's N bonded to 2 H and C; its sort is unchecked against measurements", "r²SCAN": 0.05, "RPBE": -0.05, "PBEsol": 0.12}], "agreement": {"margin": 0.1, "all methods": {"on_each_member's_sign": {"agree": 0, "disagree": 0, "too_close_to_tell": 2}, "on_each_pair's_order": {"agree": 1, "disagree": 0}}, "RPBE against r²SCAN": {"on_each_member's_sign": {"agree": 0, "disagree": 0, "too_close_to_tell": 2}, "on_each_pair's_order": {"agree": 1, "disagree": 0}, "mean_difference": -0.12, "mean_absolute_difference_as_percent_of_the_mean_size": 88.9, "mean_absolute_difference_in_changes_between_members_as_percent_of_their_mean_size": 23.5}, "PBEsol against r²SCAN": {"on_each_member's_sign": {"agree": 1, "disagree": 0, "too_close_to_tell": 1}, "on_each_pair's_order": {"agree": 1, "disagree": 0}, "mean_difference": 0.04, "mean_absolute_difference_as_percent_of_the_mean_size": 29.6, "mean_absolute_difference_in_changes_between_members_as_percent_of_their_mean_size": 35.3}}}, {"quantity": "C 1s binding energy from the Fermi level, in eV", "methods_and_checks": ["Plane-wave PAW DFT in VASP 6.6.1, as the difference of total energies with and without a core hole, corrected on a surface for the hole's periodic images. Each functional takes the same structure, which r²SCAN+rVV10 in our DFT code relaxed, mostly from a learned potential's proposal. Each element's binding energies are tied to one measured line, so the functionals' agreement on their size shows little, and it's their changes between members that test them. The runs have a frozen core, and on our test molecules r²SCAN's 2p shifts of Al, Si, P and S were on average 6 to 7% larger than all-electron PySCF's, by up to 0.6 eV, and some metals' were off by as large a share or more. A small shift whose initial- and final-state parts nearly cancel can be off by a larger one. A member with unlike atoms of an element gives the sort that its note names. Unless the quantity names an element, that atom can be of another element from one member to the next, as the one that binds comes first. Outside metals each face has its own zero, its vacuum level, so a change of binding energy between faces includes that of their potentials, and spectra wouldn't show it as it stands. Members can differ in their site and coverage, and their own records have the known errors."], "members": [{"member": "Mo(110), with half a layer of O in threefold hollows (2×1)", "note": "1s of C in BuNH2, bonded to 2 H, N and C; its sort is unchecked against measurements", "r²SCAN": 285.89, "RPBE": 285.9, "PBEsol": 285.84}, {"member": "Ru(0001), with a quarter layer of O in hcp hollows (2×2)", "note": "1s of C in BuNH2, bonded to 2 H, N and C; its sort is unchecked against measurements", "r²SCAN": 285.61, "RPBE": 285.64, "PBEsol": 285.56}], "agreement": {"margin": 0.1, "all methods": {"on_each_member's_sign": {"agree": 2, "disagree": 0}, "on_each_pair's_order": {"agree": 1, "disagree": 0}}, "RPBE against r²SCAN": {"on_each_member's_sign": {"agree": 2, "disagree": 0}, "on_each_pair's_order": {"agree": 1, "disagree": 0}, "mean_difference": 0.02, "mean_absolute_difference_as_percent_of_the_mean_size": 0.0, "mean_absolute_difference_in_changes_between_members_as_percent_of_their_mean_size": 7.1}, "PBEsol against r²SCAN": {"on_each_member's_sign": {"agree": 2, "disagree": 0}, "on_each_pair's_order": {"agree": 1, "disagree": 0}, "mean_difference": -0.05, "mean_absolute_difference_as_percent_of_the_mean_size": 0.0, "mean_absolute_difference_in_changes_between_members_as_percent_of_their_mean_size": 0.0}}}, {"quantity": "shift from free BuNH2's C bonded to 2 H, N and C, in eV", "methods_and_checks": ["Plane-wave PAW DFT in VASP 6.6.1, as the difference of total energies with and without a core hole, corrected on a surface for the hole's periodic images. Each functional takes the same structure, which r²SCAN+rVV10 in our DFT code relaxed, mostly from a learned potential's proposal. Each element's binding energies are tied to one measured line, so the functionals' agreement on their size shows little, and it's their changes between members that test them. The runs have a frozen core, and on our test molecules r²SCAN's 2p shifts of Al, Si, P and S were on average 6 to 7% larger than all-electron PySCF's, by up to 0.6 eV, and some metals' were off by as large a share or more. A small shift whose initial- and final-state parts nearly cancel can be off by a larger one. A member with unlike atoms of an element gives the sort that its note names. Unless the quantity names an element, that atom can be of another element from one member to the next, as the one that binds comes first. Outside metals each face has its own zero, its vacuum level, so a change of binding energy between faces includes that of their potentials, and spectra wouldn't show it as it stands. Members can differ in their site and coverage, and their own records have the known errors."], "members": [{"member": "Mo(110), with half a layer of O in threefold hollows (2×1)", "note": "1s of C in BuNH2, bonded to 2 H, N and C; counted from free BuNH2's C bonded to 2 H, N and C; its sort is unchecked against measurements", "r²SCAN": -0.28, "RPBE": -0.4, "PBEsol": -0.31}, {"member": "Ru(0001), with a quarter layer of O in hcp hollows (2×2)", "note": "1s of C in BuNH2, bonded to 2 H, N and C; counted from free BuNH2's C bonded to 2 H, N and C; its sort is unchecked against measurements", "r²SCAN": -0.45, "RPBE": -0.54, "PBEsol": -0.44}], "agreement": {"margin": 0.1, "all methods": {"on_each_member's_sign": {"agree": 2, "disagree": 0}, "on_each_pair's_order": {"agree": 1, "disagree": 0}}, "RPBE against r²SCAN": {"on_each_member's_sign": {"agree": 2, "disagree": 0}, "on_each_pair's_order": {"agree": 1, "disagree": 0}, "mean_difference": -0.105, "mean_absolute_difference_as_percent_of_the_mean_size": 28.8, "mean_absolute_difference_in_changes_between_members_as_percent_of_their_mean_size": 17.6}, "PBEsol against r²SCAN": {"on_each_member's_sign": {"agree": 2, "disagree": 0}, "on_each_pair's_order": {"agree": 1, "disagree": 0}, "mean_difference": -0.01, "mean_absolute_difference_as_percent_of_the_mean_size": 5.5, "mean_absolute_difference_in_changes_between_members_as_percent_of_their_mean_size": 23.5}}}, {"quantity": "shift from free BuNH2's C bonded to 2 H and 2 C, in eV", "methods_and_checks": ["Plane-wave PAW DFT in VASP 6.6.1, as the difference of total energies with and without a core hole, corrected on a surface for the hole's periodic images. Each functional takes the same structure, which r²SCAN+rVV10 in our DFT code relaxed, mostly from a learned potential's proposal. Each element's binding energies are tied to one measured line, so the functionals' agreement on their size shows little, and it's their changes between members that test them. The runs have a frozen core, and on our test molecules r²SCAN's 2p shifts of Al, Si, P and S were on average 6 to 7% larger than all-electron PySCF's, by up to 0.6 eV, and some metals' were off by as large a share or more. A small shift whose initial- and final-state parts nearly cancel can be off by a larger one. A member with unlike atoms of an element gives the sort that its note names. Unless the quantity names an element, that atom can be of another element from one member to the next, as the one that binds comes first. Outside metals each face has its own zero, its vacuum level, so a change of binding energy between faces includes that of their potentials, and spectra wouldn't show it as it stands. Members can differ in their site and coverage, and their own records have the known errors."], "members": [{"member": "Mo(110), with half a layer of O in threefold hollows (2×1)", "note": "1s of C in BuNH2, bonded to 2 H and 2 C; counted from free BuNH2's C bonded to 2 H and 2 C (the one at 290.58 eV in r²SCAN, 1.52 and 1.52 Å from its heavy neighbours); its own record has a doubt; its sort is unchecked against measurements. With a hole in every cell the work function is under 2 eV, so the species probably draws too many electrons. Of its like atoms that share a line, only the one with the hole gives the shift. They differ in the gas, so a step to another member can include a change of atom.", "r²SCAN": -0.39, "RPBE": -0.41, "PBEsol": -0.41}, {"member": "Ru(0001), with a quarter layer of O in hcp hollows (2×2)", "note": "1s of C in BuNH2, bonded to 2 H and 2 C; counted from free BuNH2's C bonded to 2 H and 2 C (the one at 290.58 eV in r²SCAN, 1.52 and 1.52 Å from its heavy neighbours); its own record has a doubt; its sort is unchecked against measurements. With a hole in every cell the work function is under 2 eV, so the species probably draws too many electrons. Of its like atoms that share a line, only the one with the hole gives the shift. They differ in the gas, so a step to another member can include a change of atom.", "r²SCAN": -0.51, "RPBE": -0.54, "PBEsol": -0.52}], "agreement": {"margin": 0.1, "all methods": {"on_each_member's_sign": {"agree": 2, "disagree": 0}, "on_each_pair's_order": {"agree": 1, "disagree": 0}}, "RPBE against r²SCAN": {"on_each_member's_sign": {"agree": 2, "disagree": 0}, "on_each_pair's_order": {"agree": 1, "disagree": 0}, "mean_difference": -0.025, "mean_absolute_difference_as_percent_of_the_mean_size": 5.6, "mean_absolute_difference_in_changes_between_members_as_percent_of_their_mean_size": 8.3}, "PBEsol against r²SCAN": {"on_each_member's_sign": {"agree": 2, "disagree": 0}, "on_each_pair's_order": {"agree": 1, "disagree": 0}, "mean_difference": -0.015, "mean_absolute_difference_as_percent_of_the_mean_size": 3.3, "mean_absolute_difference_in_changes_between_members_as_percent_of_their_mean_size": 8.3}}}, {"quantity": "shift from free BuNH2's C bonded to 3 H and C, in eV", "methods_and_checks": ["Plane-wave PAW DFT in VASP 6.6.1, as the difference of total energies with and without a core hole, corrected on a surface for the hole's periodic images. Each functional takes the same structure, which r²SCAN+rVV10 in our DFT code relaxed, mostly from a learned potential's proposal. Each element's binding energies are tied to one measured line, so the functionals' agreement on their size shows little, and it's their changes between members that test them. The runs have a frozen core, and on our test molecules r²SCAN's 2p shifts of Al, Si, P and S were on average 6 to 7% larger than all-electron PySCF's, by up to 0.6 eV, and some metals' were off by as large a share or more. A small shift whose initial- and final-state parts nearly cancel can be off by a larger one. A member with unlike atoms of an element gives the sort that its note names. Unless the quantity names an element, that atom can be of another element from one member to the next, as the one that binds comes first. Outside metals each face has its own zero, its vacuum level, so a change of binding energy between faces includes that of their potentials, and spectra wouldn't show it as it stands. Members can differ in their site and coverage, and their own records have the known errors."], "members": [{"member": "Mo(110), with half a layer of O in threefold hollows (2×1)", "note": "1s of C in BuNH2, bonded to 3 H and C; counted from free BuNH2's C bonded to 3 H and C; its own record has a doubt; its sort is unchecked against measurements. With a hole in every cell the work function is under 2 eV, so the species probably draws too many electrons.", "r²SCAN": -0.71, "RPBE": -0.78, "PBEsol": -0.74}, {"member": "Ru(0001), with a quarter layer of O in hcp hollows (2×2)", "note": "1s of C in BuNH2, bonded to 3 H and C; counted from free BuNH2's C bonded to 3 H and C; its own record has a doubt; its sort is unchecked against measurements. With a hole in every cell the work function is under 2 eV, so the species probably draws too many electrons.", "r²SCAN": -0.7, "RPBE": -0.74, "PBEsol": -0.73}], "agreement": {"margin": 0.1, "all methods": {"on_each_member's_sign": {"agree": 2, "disagree": 0}, "on_each_pair's_order": {"agree": 0, "disagree": 0, "too_close_to_tell": 1}}, "RPBE against r²SCAN": {"on_each_member's_sign": {"agree": 2, "disagree": 0}, "on_each_pair's_order": {"agree": 0, "disagree": 0, "too_close_to_tell": 1}, "mean_difference": -0.055, "mean_absolute_difference_as_percent_of_the_mean_size": 7.8, "mean_absolute_difference_in_changes_between_members_as_percent_of_their_mean_size": null}, "PBEsol against r²SCAN": {"on_each_member's_sign": {"agree": 2, "disagree": 0}, "on_each_pair's_order": {"agree": 0, "disagree": 0, "too_close_to_tell": 1}, "mean_difference": -0.03, "mean_absolute_difference_as_percent_of_the_mean_size": 4.3, "mean_absolute_difference_in_changes_between_members_as_percent_of_their_mean_size": null}}}, {"quantity": "shift from the substrate's own line, of a surface atom that the species has changed, in eV", "methods_and_checks": ["Plane-wave PAW DFT in VASP 6.6.1, as the difference of total energies with and without a core hole, corrected on a surface for the hole's periodic images. Each functional takes the same structure, which r²SCAN+rVV10 in our DFT code relaxed, mostly from a learned potential's proposal. Each element's binding energies are tied to one measured line, so the functionals' agreement on their size shows little, and it's their changes between members that test them. The runs have a frozen core, and on our test molecules r²SCAN's 2p shifts of Al, Si, P and S were on average 6 to 7% larger than all-electron PySCF's, by up to 0.6 eV, and some metals' were off by as large a share or more. A small shift whose initial- and final-state parts nearly cancel can be off by a larger one. A member with unlike atoms of an element gives the sort that its note names. Unless the quantity names an element, that atom can be of another element from one member to the next, as the one that binds comes first. Outside metals each face has its own zero, its vacuum level, so a change of binding energy between faces includes that of their potentials, and spectra wouldn't show it as it stands. Members can differ in their site and coverage, and their own records have the known errors."], "members": [{"member": "Mo(110), with half a layer of O in threefold hollows (2×1)", "note": "3d5/2 of surface Mo bonded to O and 10 Mo, and to N of the species; its sort is unchecked against measurements", "r²SCAN": 0.24, "RPBE": 0.19, "PBEsol": 0.19}, {"member": "Ru(0001), with a quarter layer of O in hcp hollows (2×2)", "note": "3d5/2 of surface Ru bonded to 9 Ru, and to N of the species; its sort is unchecked against measurements", "r²SCAN": -0.29, "RPBE": -0.27, "PBEsol": -0.25}], "agreement": {"margin": 0.1, "all methods": {"on_each_member's_sign": {"agree": 2, "disagree": 0}, "on_each_pair's_order": {"agree": 1, "disagree": 0}}, "RPBE against r²SCAN": {"on_each_member's_sign": {"agree": 2, "disagree": 0}, "on_each_pair's_order": {"agree": 1, "disagree": 0}, "mean_difference": -0.015, "mean_absolute_difference_as_percent_of_the_mean_size": 13.2, "mean_absolute_difference_in_changes_between_members_as_percent_of_their_mean_size": 13.2}, "PBEsol against r²SCAN": {"on_each_member's_sign": {"agree": 2, "disagree": 0}, "on_each_pair's_order": {"agree": 1, "disagree": 0}, "mean_difference": -0.005, "mean_absolute_difference_as_percent_of_the_mean_size": 17.0, "mean_absolute_difference_in_changes_between_members_as_percent_of_their_mean_size": 17.0}}}]}